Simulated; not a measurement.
{"material": "monolayer Sb₂Te₃ on Cu(110)", "family": "contacts to monolayer semiconductors", "design": {"channel": "Sb2Te3", "contact": "Cu", "face": "(110)"}, "system": "monolayer Sb₂Te₃ on Cu(110)", "channel": "Sb₂Te₃", "contact": "Cu", "contact_structure": "fcc", "contact_face": "(110)", "method": "One unstrained sheet on a slab of the contact, relaxed in r²SCAN+rVV10 by our DFT code, with 0.1 eV of Gaussian smearing, from a structure that the learned potential PET-MAD had chosen and relaxed. The free sheet's HSE06 band edges, with spin–orbit shifts from r²SCAN in VASP, are placed by the electrostatic potential at the sheet's innermost atoms. The values are the cells' weighted mean.", "check_against_measurements": {"summary": "Against published spectra of 18 monolayers on clean conductors (such as those of Bruix et al.), hole barriers were 0.20 eV off (root mean square, and 0.64 at worst), and the change from one channel to another 0.13 eV off, while three monolayer transistors' electron barriers (Xing et al. and Liu et al.) were 0.16 to 0.63 eV under the calculated ones. The change from one contact to another is much less sure: in those spectra it was 0.23 eV off, no better than predicting no change (0.20), and in devices, mostly of thicker flakes that were calculated as one sheet, it was 0.34 eV off against 0.42, a gain that rests on one laboratory's series, with only 5 of 14 large calculated changes measured at half their size or more. One more measured contact gave no result, as its relaxation didn't settle. A later comparison, with one spectrum each of MoSSe, WSSe, PtTe₂, phosphorene, arsenene and PbI₂ (such as that of Sakano et al.), was worse: their hole barriers were 0.38 eV off (0.73 for phosphorene), and a change of channel 0.41 eV, against 0.73 for predicting none. Beyond those, only the dichalcogenides of Mo and W, PtSe₂, InSe and GaSe were compared. The other properties, the metallic compounds and most of the other contacts weren't.", "properties": {"electron barrier": {"bar": "missed, with an error of 0.23 eV in a change of contact in spectra, against 0.20 for predicting no change, though it met the bar in devices and, over all the spectra, for a change of channel", "least_change_taken_as_resolved": "0.45 eV"}, "hole barrier": {"bar": "missed, with an error of 0.23 eV in a change of contact in spectra, against 0.20 for predicting no change, though it met the bar in devices and, over all the spectra, for a change of channel", "least_change_taken_as_resolved": "0.45 eV"}}, "failed": {"a barrier's change between two contacts, against spectra": "an error in a change of 0.23 eV, against a bar of 0.40 and 0.20 for predicting no change, though it beat that against devices"}}, "limits": "This is an ideal, clean and static contact to an undoped sheet, unlike a metal that is evaporated straight onto one. The free sheet's edges are moved rigidly, which leaves out the contact's screening of the gap and the mixing of their states. Barriers read from transistors can be far lower. Only pure Fe, Co and Ni have spin, and no charge density wave is looked for, though a contact's free top layer can relax into one. The sheet can shift one thin slab's work function by up to about 0.3 eV.", "caution": "Some of these results are doubtful; see the notes after them.", "definitions": "The electron barrier is the sheet's conduction edge less the Fermi level, and the hole barrier the Fermi level less its valence edge. The spacing is between the two facing planes of atoms. The work of separation parts the two without letting either relax.", "free_sheet": {"structure": "quintuple layer", "lattice_A": [4.263, 4.263], "ionisation_energy_eV": 5.16, "electron_affinity_eV": 4.426}, "values": {"electron_barrier_eV": -0.291, "hole_barrier_eV": 1.025, "work_function_of_slab_underside_eV": 4.46, "vacuum_level_change_on_adding_sheet_eV": -0.175, "rigid_work_of_separation_J_per_m2": 1.307, "spacing_between_outer_planes_A": 2.095}, "cells": [{"contact_thickness": "7 planes", "contact_strains": [0.0369, 0.0159], "area_A2": 94.44, "weight": 0.5, "values": {"electron_barrier_eV": -0.267, "hole_barrier_eV": 1.001, "work_function_of_slab_underside_eV": 4.555, "vacuum_level_change_on_adding_sheet_eV": -0.257, "rigid_work_of_separation_J_per_m2": 1.237, "spacing_between_outer_planes_A": 2.106}, "largest_force_eV_per_A": 0.026, "structure_from_learned_potential": {"cell_A": [[-8.527, 0.0, 0.0], [2.132, -11.076, 0.0], [0.0, 0.0, 30.943]], "symbols": ["Sb", "Sb", "Te", "Te", "Te", "Sb", "Sb", "Te", "Te", "Te", "Sb", "Sb", "Te", "Te", "Te", "Sb", "Sb", "Te", "Te", "Te", "Sb", "Sb", "Te", "Te", "Te", "Sb", "Sb", "Te", "Te", "Te", "Cu", "Cu", "Cu", "Cu", "Cu", "Cu", "Cu", "Cu", "Cu", "Cu", "Cu", "Cu", "Cu", "Cu", "Cu", "Cu", "Cu", "Cu", "Cu", "Cu", "Cu", "Cu", "Cu", "Cu", "Cu", "Cu", "Cu", "Cu", "Cu", "Cu", "Cu", "Cu", "Cu", "Cu", "Cu", "Cu", "Cu", "Cu", "Cu", "Cu", "Cu", "Cu", "Cu", "Cu", "Cu", "Cu", "Cu", "Cu", "Cu", "Cu", "Cu", "Cu", "Cu", "Cu", "Cu", "Cu", "Cu", "Cu", "Cu", "Cu", "Cu", "Cu", "Cu", "Cu", "Cu", "Cu", "Cu", "Cu", "Cu", "Cu"], "positions_A": [[-10.305, -9.62, 18.181], [-10.298, -7.26, 22.228], [-8.169, -8.501, 20.298], [-10.285, -9.768, 23.925], [-10.254, -7.121, 16.086], [-12.413, -6.061, 18.245], [-12.428, -3.582, 22.21], [-10.332, -4.81, 20.26], [-12.438, -5.972, 23.938], [-12.395, -3.594, 16.288], [-6.014, -9.817, 18.344], [-6.052, -7.291, 22.266], [-3.889, -8.481, 20.124], [-6.041, -9.729, 23.932], [-6.105, -7.334, 16.578], [-8.232, -6.093, 18.207], [-8.18, -3.608, 22.244], [-6.027, -4.873, 20.092], [-8.173, -6.081, 23.943], [-8.161, -3.624, 16.527], [-10.342, -2.338, 18.176], [-10.298, 0.122, 22.194], [-8.147, -1.193, 20.18], [-10.298, -2.402, 23.899], [-10.244, 0.085, 16.429], [-5.957, -2.439, 18.29], [-6.038, 0.094, 22.255], [-3.896, -1.028, 20.118], [-6.066, -2.305, 23.94], [-6.034, 0.131, 16.571], [-0.032, -0.011, 14.315], [-2.395, -1.118, 14.262], [-0.842, -4.432, 14.302], [0.639, -7.752, 14.347], [-4.719, -2.184, 14.292], [-3.18, -5.515, 14.367], [-1.718, -8.944, 14.281], [-7.022, -3.316, 14.252], [-5.54, -6.627, 14.237], [-4.082, -9.978, 14.253], [-5.987, -8.869, 13.109], [0.213, -9.957, 13.104], [-0.438, -2.211, 13.105], [1.065, -5.541, 13.092], [-4.279, -0.008, 13.09], [-2.763, -3.325, 13.115], [-1.274, -6.638, 13.126], [-6.633, -1.116, 13.106], [-5.107, -4.437, 13.111], [-3.629, -7.754, 13.112], [-5.542, -6.646, 11.862], [0.64, -7.754, 11.862], [-8.527, 0.0, 11.862], [-7.034, -3.323, 11.862], [-1.705, -8.861, 11.862], [-2.345, -1.108, 11.862], [-0.853, -4.431, 11.862], [-4.05, -9.969, 11.862], [-4.69, -2.215, 11.862], [-3.198, -5.538, 11.862], [-5.116, -4.431, 10.608], [-7.461, -5.538, 10.608], [-5.969, -8.861, 10.608], [-6.608, -1.108, 10.608], [-1.279, -6.646, 10.608], [0.213, -9.969, 10.608], [-0.426, -2.215, 10.608], [-3.624, -7.754, 10.608], [-2.132, -11.076, 10.608], [-2.771, -3.323, 10.608], [-4.69, -2.215, 9.403], [-7.034, -3.323, 9.403], [-5.542, -6.646, 9.403], [-4.05, -9.969, 9.403], [-0.853, -4.431, 9.403], [0.64, -7.754, 9.403], [-8.527, 0.0, 9.403], [-3.198, -5.538, 9.403], [-1.705, -8.861, 9.403], [-2.345, -1.108, 9.403], [-4.263, 0.0, 8.087], [-6.608, -1.108, 8.087], [-5.116, -4.431, 8.087], [-3.624, -7.754, 8.087], [-0.426, -2.215, 8.087], [-7.461, -5.538, 8.087], [-5.969, -8.861, 8.087], [-2.771, -3.323, 8.087], [-1.279, -6.646, 8.087], [0.213, -9.969, 8.087], [-1.705, -8.861, 7.0], [-4.05, -9.969, 7.0], [-4.69, -2.215, 7.0], [-3.198, -5.538, 7.0], [-8.527, 0.0, 7.0], [-7.034, -3.323, 7.0], [-5.542, -6.646, 7.0], [-2.345, -1.108, 7.0], [-0.853, -4.431, 7.0], [0.64, -7.754, 7.0]]}, "structure_after_dft": {"cell_A": [[-8.527, 0.0, 0.0], [2.132, -11.076, 0.0], [0.0, 0.0, 30.943]], "symbols": ["Sb", "Sb", "Te", "Te", "Te", "Sb", "Sb", "Te", "Te", "Te", "Sb", "Sb", "Te", "Te", "Te", "Sb", "Sb", "Te", "Te", "Te", "Sb", "Sb", "Te", "Te", "Te", "Sb", "Sb", "Te", "Te", "Te", "Cu", "Cu", "Cu", "Cu", "Cu", "Cu", "Cu", "Cu", "Cu", "Cu", "Cu", "Cu", "Cu", "Cu", "Cu", "Cu", "Cu", "Cu", "Cu", "Cu", "Cu", "Cu", "Cu", "Cu", "Cu", "Cu", "Cu", "Cu", "Cu", "Cu", "Cu", "Cu", "Cu", "Cu", "Cu", "Cu", "Cu", "Cu", "Cu", "Cu", "Cu", "Cu", "Cu", "Cu", "Cu", "Cu", "Cu", "Cu", "Cu", "Cu", "Cu", "Cu", "Cu", "Cu", "Cu", "Cu", "Cu", "Cu", "Cu", "Cu", "Cu", "Cu", "Cu", "Cu", "Cu", "Cu", "Cu", "Cu", "Cu", "Cu"], "positions_A": [[-10.322, -9.59, 18.15], [-10.287, -7.257, 22.208], [-8.162, -8.531, 20.286], [-10.294, -9.777, 23.902], [-10.27, -7.114, 16.059], [-12.425, -6.073, 18.226], [-12.417, -3.57, 22.169], [-10.327, -4.817, 20.256], [-12.437, -6.017, 23.904], [-12.417, -3.598, 16.279], [-5.986, -9.834, 18.353], [-6.04, -7.314, 22.277], [-3.889, -8.494, 20.155], [-6.048, -9.741, 23.939], [-6.11, -7.347, 16.552], [-8.225, -6.086, 18.192], [-8.179, -3.615, 22.235], [-6.046, -4.879, 20.118], [-8.163, -6.091, 23.937], [-8.184, -3.614, 16.514], [-10.361, -2.32, 18.162], [-10.298, 0.122, 22.183], [-8.166, -1.192, 20.208], [-10.305, -2.432, 23.888], [-10.256, 0.105, 16.406], [-5.952, -2.453, 18.316], [-6.031, 0.085, 22.247], [-3.909, -1.062, 20.179], [-6.062, -2.327, 23.921], [-6.019, 0.11, 16.54], [-0.011, -0.008, 14.31], [-2.381, -1.129, 14.259], [-0.845, -4.434, 14.299], [0.643, -7.749, 14.332], [-4.716, -2.176, 14.288], [-3.178, -5.51, 14.357], [-1.7, -8.95, 14.276], [-7.013, -3.322, 14.257], [-5.529, -6.61, 14.234], [-4.073, -9.954, 14.247], [-5.982, -8.867, 13.11], [0.223, -9.954, 13.105], [-0.43, -2.209, 13.112], [1.068, -5.539, 13.095], [-4.271, -0.01, 13.093], [-2.759, -3.324, 13.111], [-1.269, -6.636, 13.124], [-6.63, -1.116, 13.106], [-5.106, -4.432, 13.109], [-3.622, -7.748, 13.117], [-5.542, -6.646, 11.863], [0.64, -7.754, 11.863], [-8.527, 0.0, 11.863], [-7.034, -3.323, 11.863], [-1.705, -8.861, 11.863], [-2.345, -1.108, 11.863], [-0.853, -4.431, 11.863], [-4.05, -9.969, 11.863], [-4.69, -2.215, 11.863], [-3.198, -5.538, 11.863], [-5.116, -4.431, 10.611], [-7.461, -5.538, 10.611], [-5.969, -8.861, 10.611], [-6.608, -1.108, 10.611], [-1.279, -6.646, 10.611], [0.213, -9.969, 10.611], [-0.426, -2.215, 10.611], [-3.624, -7.754, 10.611], [-2.132, -11.076, 10.611], [-2.771, -3.323, 10.611], [-4.69, -2.215, 9.407], [-7.034, -3.323, 9.407], [-5.542, -6.646, 9.407], [-4.05, -9.969, 9.407], [-0.853, -4.431, 9.407], [0.64, -7.754, 9.407], [-8.527, 0.0, 9.407], [-3.198, -5.538, 9.407], [-1.705, -8.861, 9.407], [-2.345, -1.108, 9.407], [-4.263, 0.0, 8.092], [-6.608, -1.108, 8.092], [-5.116, -4.431, 8.092], [-3.624, -7.754, 8.092], [-0.426, -2.215, 8.092], [-7.461, -5.538, 8.092], [-5.969, -8.861, 8.092], [-2.771, -3.323, 8.092], [-1.279, -6.646, 8.092], [0.213, -9.969, 8.092], [-1.705, -8.861, 7.009], [-4.05, -9.969, 7.009], [-4.69, -2.215, 7.009], [-3.198, -5.538, 7.009], [-8.527, 0.0, 7.009], [-7.034, -3.323, 7.009], [-5.542, -6.646, 7.009], [-2.345, -1.108, 7.009], [-0.853, -4.431, 7.009], [0.64, -7.754, 7.009]]}}, {"contact_thickness": "8 planes", "contact_strains": [0.0369, 0.0159], "area_A2": 94.44, "weight": 0.5, "values": {"electron_barrier_eV": -0.315, "hole_barrier_eV": 1.049, "work_function_of_slab_underside_eV": 4.365, "vacuum_level_change_on_adding_sheet_eV": -0.092, "rigid_work_of_separation_J_per_m2": 1.377, "spacing_between_outer_planes_A": 2.085}, "largest_force_eV_per_A": 0.034, "structure_from_learned_potential": {"cell_A": [[-8.527, 0.0, 0.0], [2.132, -11.076, 0.0], [0.0, 0.0, 32.19]], "symbols": ["Sb", "Sb", "Te", "Te", "Te", "Sb", "Sb", "Te", "Te", "Te", "Sb", "Sb", "Te", "Te", "Te", "Sb", "Sb", "Te", "Te", "Te", "Sb", "Sb", "Te", "Te", "Te", "Sb", "Sb", "Te", "Te", "Te", "Cu", "Cu", "Cu", "Cu", "Cu", "Cu", "Cu", "Cu", "Cu", "Cu", "Cu", "Cu", "Cu", "Cu", "Cu", "Cu", "Cu", "Cu", "Cu", "Cu", "Cu", "Cu", "Cu", "Cu", "Cu", "Cu", "Cu", "Cu", "Cu", "Cu", "Cu", "Cu", "Cu", "Cu", "Cu", "Cu", "Cu", "Cu", "Cu", "Cu", "Cu", "Cu", "Cu", "Cu", "Cu", "Cu", "Cu", "Cu", "Cu", "Cu", "Cu", "Cu", "Cu", "Cu", "Cu", "Cu", "Cu", "Cu", "Cu", "Cu", "Cu", "Cu", "Cu", "Cu", "Cu", "Cu", "Cu", "Cu", "Cu", "Cu", "Cu", "Cu", "Cu", "Cu", "Cu", "Cu", "Cu", "Cu", "Cu", "Cu"], "positions_A": [[-10.3, -9.606, 19.429], [-10.293, -7.249, 23.475], [-8.164, -8.489, 21.543], [-10.279, -9.758, 25.17], [-10.234, -7.108, 17.312], [-12.401, -6.054, 19.49], [-12.421, -3.57, 23.452], [-10.324, -4.8, 21.507], [-12.433, -5.96, 25.182], [-12.388, -3.586, 17.534], [-6.011, -9.807, 19.59], [-6.046, -7.28, 23.513], [-3.885, -8.472, 21.375], [-6.034, -9.719, 25.179], [-6.094, -7.324, 17.828], [-8.226, -6.082, 19.451], [-8.173, -3.598, 23.49], [-6.016, -4.866, 21.334], [-8.169, -6.07, 25.19], [-8.154, -3.613, 17.772], [-10.337, -2.327, 19.423], [-10.29, 0.135, 23.438], [-8.14, -1.183, 21.426], [-10.291, -2.392, 25.144], [-10.242, 0.095, 17.673], [-5.951, -2.429, 19.534], [-6.032, 0.104, 23.502], [-3.889, -1.014, 21.362], [-6.058, -2.297, 25.186], [-6.029, 0.142, 17.82], [-0.03, -0.012, 15.56], [-2.394, -1.119, 15.509], [-0.842, -4.434, 15.549], [0.637, -7.75, 15.594], [-4.72, -2.184, 15.537], [-3.183, -5.512, 15.612], [-1.719, -8.95, 15.526], [-7.02, -3.318, 15.497], [-5.54, -6.626, 15.482], [-4.084, -9.977, 15.498], [-5.987, -8.868, 14.352], [0.214, -9.957, 14.346], [-0.437, -2.212, 14.348], [1.065, -5.542, 14.334], [-4.28, -0.009, 14.334], [-2.763, -3.325, 14.357], [-1.276, -6.638, 14.368], [-6.633, -1.116, 14.35], [-5.108, -4.437, 14.352], [-3.629, -7.753, 14.355], [-5.542, -6.646, 13.106], [0.64, -7.754, 13.106], [-8.527, 0.0, 13.106], [-7.034, -3.323, 13.106], [-1.705, -8.861, 13.106], [-2.345, -1.108, 13.106], [-0.853, -4.431, 13.106], [-4.05, -9.969, 13.106], [-4.69, -2.215, 13.106], [-3.198, -5.538, 13.106], [-5.116, -4.431, 11.859], [-7.461, -5.538, 11.859], [-5.969, -8.861, 11.859], [-6.608, -1.108, 11.859], [-1.279, -6.646, 11.859], [0.213, -9.969, 11.859], [-0.426, -2.215, 11.859], [-3.624, -7.754, 11.859], [-2.132, -11.076, 11.859], [-2.771, -3.323, 11.859], [-4.69, -2.215, 10.624], [-7.034, -3.323, 10.624], [-5.542, -6.646, 10.624], [-4.05, -9.969, 10.624], [-0.853, -4.431, 10.624], [0.64, -7.754, 10.624], [-8.527, 0.0, 10.624], [-3.198, -5.538, 10.624], [-1.705, -8.861, 10.624], [-2.345, -1.108, 10.624], [-4.263, 0.0, 9.399], [-6.608, -1.108, 9.399], [-5.116, -4.431, 9.399], [-3.624, -7.754, 9.399], [-0.426, -2.215, 9.399], [-7.461, -5.538, 9.399], [-5.969, -8.861, 9.399], [-2.771, -3.323, 9.399], [-1.279, -6.646, 9.399], [0.213, -9.969, 9.399], [-1.705, -8.861, 8.096], [-4.05, -9.969, 8.096], [-4.69, -2.215, 8.096], [-3.198, -5.538, 8.096], [-8.527, 0.0, 8.096], [-7.034, -3.323, 8.096], [-5.542, -6.646, 8.096], [-2.345, -1.108, 8.096], [-0.853, -4.431, 8.096], [0.64, -7.754, 8.096], [-1.279, -6.646, 7.0], [-3.624, -7.754, 7.0], [-4.263, 0.0, 7.0], [-2.771, -3.323, 7.0], [-5.969, -8.861, 7.0], [-6.608, -1.108, 7.0], [-5.116, -4.431, 7.0], [0.213, -9.969, 7.0], [-0.426, -2.215, 7.0], [-7.461, -5.538, 7.0]]}, "structure_after_dft": {"cell_A": [[-8.527, 0.0, 0.0], [2.132, -11.076, 0.0], [0.0, 0.0, 32.19]], "symbols": ["Sb", "Sb", "Te", "Te", "Te", "Sb", "Sb", "Te", "Te", "Te", "Sb", "Sb", "Te", "Te", "Te", "Sb", "Sb", "Te", "Te", "Te", "Sb", "Sb", "Te", "Te", "Te", "Sb", "Sb", "Te", "Te", "Te", "Cu", "Cu", "Cu", "Cu", "Cu", "Cu", "Cu", "Cu", "Cu", "Cu", "Cu", "Cu", "Cu", "Cu", "Cu", "Cu", "Cu", "Cu", "Cu", "Cu", "Cu", "Cu", "Cu", "Cu", "Cu", "Cu", "Cu", "Cu", "Cu", "Cu", "Cu", "Cu", "Cu", "Cu", "Cu", "Cu", "Cu", "Cu", "Cu", "Cu", "Cu", "Cu", "Cu", "Cu", "Cu", "Cu", "Cu", "Cu", "Cu", "Cu", "Cu", "Cu", "Cu", "Cu", "Cu", "Cu", "Cu", "Cu", "Cu", "Cu", "Cu", "Cu", "Cu", "Cu", "Cu", "Cu", "Cu", "Cu", "Cu", "Cu", "Cu", "Cu", "Cu", "Cu", "Cu", "Cu", "Cu", "Cu", "Cu", "Cu"], "positions_A": [[-10.309, -9.523, 19.371], [-10.282, -7.275, 23.447], [-8.155, -8.561, 21.521], [-10.275, -9.801, 25.14], [-10.204, -7.012, 17.164], [-12.386, -6.09, 19.442], [-12.409, -3.574, 23.348], [-10.321, -4.839, 21.466], [-12.43, -6.044, 25.125], [-12.401, -3.603, 17.5], [-5.968, -9.842, 19.6], [-6.028, -7.317, 23.514], [-3.879, -8.509, 21.412], [-6.03, -9.748, 25.166], [-6.095, -7.356, 17.787], [-8.222, -6.107, 19.398], [-8.166, -3.632, 23.51], [-6.02, -4.89, 21.334], [-8.159, -6.092, 25.191], [-8.165, -3.608, 17.756], [-10.359, -2.318, 19.382], [-10.287, 0.112, 23.431], [-8.145, -1.209, 21.423], [-10.298, -2.465, 25.138], [-10.256, 0.114, 17.648], [-5.933, -2.452, 19.569], [-6.021, 0.068, 23.454], [-3.89, -1.077, 21.41], [-6.054, -2.352, 25.153], [-5.988, 0.136, 17.791], [-0.021, -0.008, 15.546], [-2.383, -1.113, 15.499], [-0.84, -4.441, 15.548], [0.649, -7.739, 15.566], [-4.719, -2.178, 15.525], [-3.196, -5.487, 15.58], [-1.712, -8.961, 15.515], [-7.021, -3.324, 15.494], [-5.533, -6.618, 15.47], [-4.077, -9.975, 15.486], [-5.984, -8.869, 14.355], [0.221, -9.951, 14.348], [-0.437, -2.214, 14.358], [1.068, -5.536, 14.334], [-4.274, -0.012, 14.338], [-2.756, -3.312, 14.356], [-1.269, -6.632, 14.367], [-6.634, -1.12, 14.349], [-5.11, -4.432, 14.352], [-3.624, -7.755, 14.364], [-5.542, -6.646, 13.103], [0.64, -7.754, 13.103], [-8.527, 0.0, 13.103], [-7.034, -3.323, 13.103], [-1.705, -8.861, 13.103], [-2.345, -1.108, 13.103], [-0.853, -4.431, 13.103], [-4.05, -9.969, 13.103], [-4.69, -2.215, 13.103], [-3.198, -5.538, 13.103], [-5.116, -4.431, 11.867], [-7.461, -5.538, 11.867], [-5.969, -8.861, 11.867], [-6.608, -1.108, 11.867], [-1.279, -6.646, 11.867], [0.213, -9.969, 11.867], [-0.426, -2.215, 11.867], [-3.624, -7.754, 11.867], [-2.132, -11.076, 11.867], [-2.771, -3.323, 11.867], [-4.69, -2.215, 10.633], [-7.034, -3.323, 10.633], [-5.542, -6.646, 10.633], [-4.05, -9.969, 10.633], [-0.853, -4.431, 10.633], [0.64, -7.754, 10.633], [-8.527, 0.0, 10.633], [-3.198, -5.538, 10.633], [-1.705, -8.861, 10.633], [-2.345, -1.108, 10.633], [-4.263, 0.0, 9.414], [-6.608, -1.108, 9.414], [-5.116, -4.431, 9.414], [-3.624, -7.754, 9.414], [-0.426, -2.215, 9.414], [-7.461, -5.538, 9.414], [-5.969, -8.861, 9.414], [-2.771, -3.323, 9.414], [-1.279, -6.646, 9.414], [0.213, -9.969, 9.414], [-1.705, -8.861, 8.118], [-4.05, -9.969, 8.118], [-4.69, -2.215, 8.118], [-3.198, -5.538, 8.118], [-8.527, 0.0, 8.118], [-7.034, -3.323, 8.118], [-5.542, -6.646, 8.118], [-2.345, -1.108, 8.118], [-0.853, -4.431, 8.118], [0.64, -7.754, 8.118], [-1.279, -6.646, 7.024], [-3.624, -7.754, 7.024], [-4.263, 0.0, 7.024], [-2.771, -3.323, 7.024], [-5.969, -8.861, 7.024], [-6.608, -1.108, 7.024], [-5.116, -4.431, 7.024], [0.213, -9.969, 7.024], [-0.426, -2.215, 7.024], [-7.461, -5.538, 7.024]]}}], "notes_on_the_results": {"notes": ["in the second cell, the atoms of the sheet's lowest plane lie from 1.64 to 2.27 Å over the contact's top plane, and the barriers are means over places that differ by up to 0.22 eV", "in the slab's own method the sheet's conduction edge lies at −0.06 eV from the Fermi level, so with 0.1 eV of smearing electrons enter that band and hold the Fermi level there; the electron barrier uses HSE06's edge with its spin–orbit shift, which lies at −0.23 eV from that one", "a negative electron barrier means that there is none, and its size is overstated, by up to 0.23 eV, since in the slab's own method, which has no spin–orbit coupling, that band begins to fill so much later", "a bond in the sheet has changed by over 10%, so the barriers only say where the free sheet's edges would lie"]}, "run_times": ["starting structure from the learned potential PET-MAD, 2 runs (100 to 110 atoms): 62 to 78 s each on 16 vCPUs (AMD EPYC, Intel Xeon).", "r²SCAN+rVV10 relaxation in our DFT code, 2 runs (100 to 110 atoms): 490 to 497 s each on 60 vCPUs (AMD EPYC).", "r²SCAN+rVV10 single point in our DFT code, 2 runs (100 to 110 atoms): 217 to 302 s each on 60 vCPUs (AMD EPYC, Intel Xeon).", "r²SCAN+rVV10 single points on the whole and its two parts in our DFT code, 2 runs (100 to 110 atoms): 451 to 475 s each on 60 vCPUs (AMD EPYC, Intel Xeon)."]}